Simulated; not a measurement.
{"what": "Modifying a surface, as before an etch: added S, on bare Ag(111)", "coverage": "12 S atoms in the cell, which is 13.9 per nm², or 1 for each (1×1) cell of the unreconstructed face", "series": "The coverage changes, through 1, 3, 4, 6, 9 and 12 in the cell.", "method": "Plane-wave PAW DFT in our DFT code, with a smooth cutoff centred on 570 eV, a shifted 4×4 mesh, a dipole correction, and Gaussian smearing of 0.2 eV, extrapolated to zero. Slabs and gases were relaxed in r²SCAN+rVV10. RPBE and rev-vdW-DF2 are single points on the r²SCAN+rVV10 structures and lattice, and of those only rev-vdW-DF2 has dispersion. The cell keeps the untreated lattice, so a modified layer can be strained. Energies have no zero-point, thermal or spin–orbit terms, and none is a barrier. Each slab's energy had a search for lower electronic states, spin-polarised ones included. Each gas is the lowest of a few shapes, in each functional's own lowest spin, which needn't be the measured ground state.", "starting_surface": "Ag₆₀, over 86.3 Å². The slab was cut from the bulk crystal, with 5 atomic layers. The lowest 2 are held at the bulk's places.", "search": "Basin hopping with short anneals, on the learned potentials PET-MAD-XS and PET-MAD-S (1.6), which have no spin, tried 23,478 structures, with the added atoms on the surface, in its bonds and beneath it. From the lowest, 200 more were tried on another learned potential. The lowest structures on like materials, at a lower coverage (repeated at other sites) and with other added elements were also tried here, first on a learned potential. The surface's own atoms could move, but none was added or lost. A structure didn't count if a molecule had come off, if two like added atoms had bonded, if one lay among the held atoms, or if it stood over 6 Å above the starting top. DFT calculated 20 of them and relaxed 5, with PET-MAD-S choosing the optimiser's steps. DFT ranked them without spin, apart from the few that had a search for lower states. The lowest in this cell needn't be the real surface's form, nor one that it can reach.", "known_errors": "This kind's check against measurements passed for structures, and missed for energies and levels. In r²SCAN+rVV10, 25 bond lengths of adatoms on metals, Si and Ge were off by a mean 1.3% (0.03 Å), and the commonest site was right in all 30 layers, though for I on Ni(100) the lowest structure was a rebuilt one, and not the measured overlayer. It overbound H, O, Cl and I on metals by a mean 12% of the bond to the free atom (0.41 eV in 14 cases, against a mark of 8%), and by 28% in the four with a halogen. On those 14, rev-vdW-DF2 erred by 12% and RPBE by 5%. They take the lowest calculated coverage, which can be below the measured one. In r²SCAN+rVV10, eight changes of a work function, ionisation energy or electron affinity were off by a mean 38% (0.51 eV, against a mark of 25%), and 11 of 12 measured signs were right. The largest error was 87% (2.6 eV), for O on diamond, where the search found a rebuilt layer that the real surface needn't have. Against nine measured enthalpies of reactions among main-group gases, the bare electronic energies were off by a mean 2% (0.16 eV) in r²SCAN+rVV10, 8% in RPBE, 5% in rev-vdW-DF2 and 2% in HSE06. Against four of tungsten's fluorides, which also lack spin–orbit coupling, r²SCAN+rVV10 overbound by a mean 7% (0.9 eV). Removal energies haven't been checked against measurements, and aren't etch rates. They can jump by several eV between coverages, with how well the hole heals. Of about 1,600 whose remaining atoms another calculation also reached, a fifth were over 10% lower with the rest in its lowest known form. RPBE's removal energies can be far below the others'. In one test each on Si, TiN and HfO₂, relaxing the slabs in RPBE at its own volume raised them by 1, 5 and 19% (up to 0.65 eV), which closed under a fifth of that difference. A second search, twice as hard and from another seed, ended over 0.05 eV a cell above or below the first in 3 of 78 plain overlayers, and in 33 of 76 rebuilt layers. Those 33 differed by a median 3% of the mean reaction energy (0.04 eV), and four by over 10%. On the same structures and one k-point, VASP differed from our DFT code by a mean 0.7% in both 173 reaction energies (0.01 eV) and 100 removal energies (0.03 eV). Lower structures can still have been missed. A rebuilt layer's shift of levels depends on the structure that its search ended in, which all the methods share. In 76 such layers a second search moved it by a mean 22% (0.24 eV) in r²SCAN+rVV10, and by up to 2 eV, with a change of sign. It moved 78 plain overlayers' shifts by a mean 4%, and seven of those by 0.05 to 0.5 eV. ", "lowest_structure_in_r²SCAN+rVV10": "Back bonds broken in the cell: 62. Added atoms that lie beneath a neighbour: 7. Atoms other than H, N, O, S and halogens that lie over 1.2 Å from the starting places that they best match: 11 Ag (up to 6.0 Å; 9 lifted by over 1.5 Å, and at most 5.6). With so many moved, another matching of the atoms could give far fewer broken and new bonds. New bonds among the surface's own atoms: 9 Ag–Ag.", "reaction_energies_eV (negative is downhill)": [{"reaction": "1/2 S₂(g) → S(surface)", "mean_from_the_starting_surface": {"r²SCAN+rVV10": -1.1, "RPBE": -0.57, "rev-vdW-DF2": -0.96}, "methods_on_its_sign": "they agree", "mean_from_9_to_12_in_the_cell": {"r²SCAN+rVV10": -0.74, "RPBE": -0.24, "rev-vdW-DF2": -0.63}}, {"reaction": "S(g) → S(surface)", "mean_from_the_starting_surface": {"r²SCAN+rVV10": -3.53, "RPBE": -2.92, "rev-vdW-DF2": -3.42}, "methods_on_its_sign": "they agree"}, {"reaction": "H₂S(g) → S(surface) + H₂(g)", "mean_from_the_starting_surface": {"r²SCAN+rVV10": -0.29, "RPBE": 0.19, "rev-vdW-DF2": -0.19}, "methods_on_its_sign": "they disagree, though the two with dispersion agree"}], "taking_off_an_atom": {"about": "The energy to take one atom of the surface into the gas, alone or with ligands from within 5 Å. PET-MAD-S ranked up to 12 unlike atoms that have enough within that reach, mostly with only their own and the nearest others, and DFT relaxed what the easiest of those left behind. That had no further search, so each value is an upper bound on its reaction's energy in this cell. A lone atom was taken from a modified site. Bonds and moves are net changes, since a like atom can drop into the hole. Only these products were tried.", "from_this_surface": [{"leaves_as": "Ag(g)", "its_unpaired_electrons_in_r²SCAN+rVV10": 1, "energy_eV": {"r²SCAN+rVV10": 3.14, "RPBE": 1.99, "rev-vdW-DF2": 2.72}, "methods_on_the_sign": "they agree", "bonds_cut": {"Ag–Ag": 6, "Ag–S": 3}, "net_bonds_gained_by_the_rest": {"Ag–S": 2}, "atoms_tried": 10, "largest_move_of_the_rest_Å": 0.92}], "from_the_starting_surface": [{"leaves_as": "Ag(g)", "its_unpaired_electrons_in_r²SCAN+rVV10": 1, "energy_eV": {"r²SCAN+rVV10": 3.88, "RPBE": 2.57, "rev-vdW-DF2": 3.41}, "methods_on_the_sign": "they agree", "bonds_cut": {"Ag–Ag": 9}, "atoms_tried": 1, "largest_move_of_the_rest_Å": 0.06}]}, "the_modified_layer": {"about": "All in r²SCAN+rVV10, as means over each group. For the surface's own atoms, two numbers are the values before and after the modification. Bonds are judged by distance. A back bond joins two of the starting surface's atoms, other than H and terminal groups, and counts as broken once it's 25% longer or another atom has gone into it. ICOHP (more negative for a stronger covalent bond, and not a bond energy) and the bond order ICOBI come from our DFT code's own, still provisional projection, and compare only between bonds of the same elements. Bader's charges are left out where their basins are in doubt. Löwdin's depend on the projection, and show only trends.", "added_atoms": [{"atoms": "4 S, bonded to 5 Ag, with at least one of those over 0.6 Å above it", "height_over_those_Å": 0.21, "Bader_charge_e": -0.7, "Löwdin_charge_e": -0.8, "S–Ag": {"length_Å": 2.583, "range_Å": [2.36, 2.85], "ICOHP_eV": -1.36, "ICOBI": 0.23}}, {"atoms": "3 S, bonded to 6 Ag, with at least one of those over 0.6 Å above it", "height_over_those_Å": 0.25, "Bader_charge_e": -0.71, "Löwdin_charge_e": -0.81, "S–Ag": {"length_Å": 2.604, "range_Å": [2.42, 2.79], "ICOHP_eV": -1.25, "ICOBI": 0.21}}, {"atoms": "3 S, bonded to 4 Ag", "height_over_those_Å": 0.95, "Bader_charge_e": -0.63, "Löwdin_charge_e": -0.71, "S–Ag": {"length_Å": 2.458, "range_Å": [2.36, 2.61], "ICOHP_eV": -1.94, "ICOBI": 0.36}}, {"atoms": "1 S, bonded to 8 Ag", "height_over_those_Å": 0.61, "Bader_charge_e": -0.69, "Löwdin_charge_e": -0.82, "S–Ag": {"length_Å": 2.772, "range_Å": [2.69, 2.91], "ICOHP_eV": -0.75, "ICOBI": 0.13}}, {"atoms": "1 S, bonded to 5 Ag", "height_over_those_Å": 1.2, "Bader_charge_e": -0.66, "Löwdin_charge_e": -0.78, "S–Ag": {"length_Å": 2.674, "range_Å": [2.5, 2.94], "ICOHP_eV": -1.04, "ICOBI": 0.18}}], "lowest_and_highest_added_atom_over_the_starting_top_Å": [-2.58, 4.5], "mean_distance_to_the_nearest_like_added_atom_Å": {"S": 3.67}, "the_surface's_atoms": [{"atoms": "7 Ag, bonded to 1 S of the added atoms", "rise_Å": -0.01, "Bader_charge_e": [0.01, 0.08], "change_of_Löwdin_charge_e": 0.08, "back_bonds_an_atom": {"before": 12.0, "kept": 10.9, "broken": 1.1}, "kept_back_bonds": {"to": "Ag", "length_Å": [2.88, 2.888], "ICOHP_eV": [-0.61, -0.59], "ICOBI": [0.083, 0.084]}}, {"atoms": "11 Ag, bonded to 2 S of the added atoms", "rise_Å": 0.12, "Bader_charge_e": [0.01, 0.27], "change_of_Löwdin_charge_e": 0.3, "back_bonds_an_atom": {"before": 11.2, "kept": 7.3, "broken": 3.9, "new": {"Ag": 0.1}}, "kept_back_bonds": {"to": "Ag", "length_Å": [2.88, 2.955], "ICOHP_eV": [-0.61, -0.49], "ICOBI": [0.087, 0.072]}}, {"atoms": "5 lifted Ag, bonded to 2 S of the added atoms", "rise_Å": 3.46, "Bader_charge_e": [-0.01, 0.32], "change_of_Löwdin_charge_e": 0.35, "back_bonds_an_atom": {"before": 10.2, "kept": 3.4, "broken": 6.8, "new": {"Ag": 1.8}}, "kept_back_bonds": {"to": "Ag", "length_Å": [2.881, 2.984], "ICOHP_eV": [-0.6, -0.42], "ICOBI": [0.094, 0.067]}}, {"atoms": "4 Ag, bonded to 3 S of the added atoms", "rise_Å": 0.49, "Bader_charge_e": [-0.01, 0.34], "change_of_Löwdin_charge_e": 0.4, "back_bonds_an_atom": {"before": 9.8, "kept": 6.0, "broken": 3.8, "new": {"Ag": 1.0}}, "kept_back_bonds": {"to": "Ag", "length_Å": [2.881, 3.028], "ICOHP_eV": [-0.62, -0.38], "ICOBI": [0.095, 0.053]}}, {"atoms": "4 lifted Ag, bonded to 3 S of the added atoms", "rise_Å": 3.16, "Bader_charge_e": [-0.01, 0.39], "change_of_Löwdin_charge_e": 0.43, "back_bonds_an_atom": {"before": 9.8, "kept": 4.0, "broken": 5.8, "new": {"Ag": 1.0}}, "kept_back_bonds": {"to": "Ag", "length_Å": [2.882, 3.088], "ICOHP_eV": [-0.65, -0.33], "ICOBI": [0.104, 0.05]}}], "broken_back_bonds_in_the_cell": 62}, "levels_eV": {"work_function_before_and_after": {"r²SCAN+rVV10": [4.5, 5.38], "RPBE": [4.26, 5.06], "rev-vdW-DF2": [4.74, 5.4]}, "its_change": {"r²SCAN+rVV10": 0.87, "RPBE": 0.8, "rev-vdW-DF2": 0.67}}, "other_structures": {"others_that_r²SCAN+rVV10_relaxed_to_within_0.01_to_0.2_eV_a_cell": 2, "some_with_other_sites_or_bonds (which needn't be the next lowest)": [{"r²SCAN+rVV10_energy_above_this_one_eV_a_cell": 0.14, "added_atoms": "4 S bonded to 4 Ag; 3 S bonded to 6 Ag, with at least one of those over 0.6 Å above it; 2 S bonded to 5 Ag, with at least one of those over 0.6 Å above it; 2 S bonded to 7 Ag, with at least one of those over 0.6 Å above it; 1 S bonded to 4 Ag, with at least one of those over 0.6 Å above it. Broken bonds of the surface's own: 69. New ones: 12."}]}, "structure": {"about": "Relaxed in r²SCAN+rVV10, in Cartesian Å, and without its 24 deepest atoms.", "cell": [[9.985, 0.0, 0.0], [-4.993, 8.648, 0.0], [0.0, 0.0, 29.0]], "added": ["S 1.38 7.74 15.90", "S -3.31 7.88 14.85", "S 0.28 3.47 14.12", "S 5.56 3.20 13.81", "S 3.53 5.74 13.25", "S 8.47 0.94 11.64", "S -0.15 7.64 11.22", "S 2.46 1.64 11.04", "S -3.27 5.76 11.00", "S 0.28 4.11 9.25", "S 5.97 1.72 8.87", "S 3.36 5.80 8.81"], "others": ["Ag -0.93 7.70 15.15", "Ag 5.93 1.27 15.10", "Ag 1.12 5.70 14.60", "Ag 7.92 3.35 14.29", "Ag 6.12 5.67 14.03", "Ag 2.59 8.24 13.65", "Ag 0.31 0.92 13.56", "Ag -1.12 5.67 12.78", "Ag -2.27 8.32 12.66", "Ag 5.39 1.19 12.24", "Ag 3.34 3.68 12.00", "Ag 4.85 7.39 11.70", "Ag 0.33 3.46 11.66", "Ag 1.77 6.19 11.64", "Ag 7.23 3.30 11.61", "Ag 3.34 8.54 9.27", "Ag 5.73 4.27 9.21", "Ag 3.43 0.06 9.12", "Ag 3.17 3.11 9.09", "Ag 0.80 1.38 9.08", "Ag 8.23 2.77 9.05", "Ag -4.11 7.24 9.02", "Ag -1.65 5.82 8.99", "Ag 0.90 7.05 8.99", "Ag 2.50 1.44 6.73", "Ag -0.01 0.02 6.73", "Ag 0.01 8.61 6.72", "Ag 4.96 2.87 6.71", "Ag -2.48 7.25 6.70", "Ag 0.00 2.89 6.70", "Ag 5.04 5.75 6.68", "Ag 2.51 7.20 6.68", "Ag 7.51 1.39 6.67", "Ag 7.46 4.33 6.67", "Ag 2.48 4.31 6.66", "Ag -0.02 5.77 6.65"]}, "run_times": ["r²SCAN+rVV10 relaxation of the starting surface in our DFT code, with other functionals' single points (60 atoms): 1,035 s on 16 vCPUs (AMD EPYC).", "r²SCAN+rVV10 relaxations of a gas in our DFT code, with other functionals' single points, 5 runs (1 to 3 atoms): 29 to 671 s each on 8 vCPUs (AMD EPYC).", "relaxations with the treatment undone, on the learned potential PET-MAD-S (1.6): 21 s on 32 vCPUs (AMD EPYC).", "r²SCAN+rVV10 relaxations of the surfaces that products leave behind, in our DFT code, with other functionals' single points, 2 runs (59 to 71 atoms): 558 to 1,140 s each on 32 vCPUs (AMD EPYC).", "basin hopping on the learned potentials PET-MAD-XS and PET-MAD-S (1.6), 2 runs (72 atoms): 1,653 to 1,853 s each on 16 vCPUs (AMD EPYC).", "random changes to structures, with no calculation: 6 s on 4 vCPUs (AMD EPYC).", "relaxations with a learned potential, and not DFT, 4 runs (72 atoms): 2 to 29 s each on one shared H100.", "r²SCAN+rVV10 relaxations of a coverage's candidates in our DFT code, with other functionals' single points (72 atoms): 5,381 s on 32 vCPUs (Intel Xeon 6975P-C)."]}